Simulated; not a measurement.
{"formula": "V2WMn", "space_group": "P4/mmm", "property": "magnetocrystalline anisotropy and orbital moments", "method": {"name": "r²SCAN with spin–orbit coupling, in the projected form, by second variation, summed by tetrahedra", "program": "dft", "known_error": "On 20 ferromagnetic metals in our tests, given their measured structures and orders, it had the measured easy direction for 16 and the anisotropy constant within a factor of two for 10, but another order can reverse its sign. r²SCAN has no unique form for spins that can tilt. On 60 random magnets with small cells, in the DFT code but with smearing, older PAW data and coarser k-meshes, the spin–orbit part in its multicollinear form, which we trust less, differed from the projected form's by a median of 21%, and had the other sign for 6. In the projected form, second variation came within 10% of self-consistent runs for 56 of the 58 of those that had both."}, "notes": ["In the calculated order, spins are opposed in all of the Mn–V pairs at 2.61 Å and in none of the V–V pairs at 2.99 Å. The real crystal's pattern can be another.", "With so heavy an element, second variation can be a third off a self-consistent result.", "The anisotropy is for 0 K, and includes the dipolar energy. We haven't tested the orbital moments against measurements.", "The remaining notes are on the crystal's structure and ground state.", "r²SCAN can give a metal moments that are too large, or that the real one lacks, and can choose the wrong order."], "values": {"anisotropy_constant_MJ_per_m3": -0.71, "anisotropy_energy_meV_per_magnetic_atom": -0.083, "easy_plane_at_right_angles_to": "c", "direction_is_clear_of_the_k_point_error": true, "orbital_moments_μB": {"spins along c": {"V": -0.047, "Mn": 0.017}, "spins along a": {"V": -0.055, "Mn": 0.019}}}, "structure": {"cell": {"a": 3.031, "c": 6.066}, "sites": [["V", "2g", 0, 0, 0.2534], ["W", "1c", 0.5, 0.5, 0], ["Mn", "1d", 0.5, 0.5, 0.5]], "relaxed_in": "r²SCAN", "starting_structure": "a calculated one from the Alexandria database"}, "ground_state": {"method": "r²SCAN", "program": "dft", "energy_above_hull_meV_per_atom": 49, "magnetic_order": "antiferromagnetic"}, "notes_on_the_results": {"notes": ["Spin–orbit coupling is added to the collinear state by second variation. In r²SCAN the spin moments within atomic spheres are V ±1.28, Mn ±2.84 μB. The magnetic atoms are taken to be those of V and Mn.", "The spins lie in the plane at right angles to c. Along c they cost 0.083 meV per magnetic atom more, so K = −0.71 MJ/m³, to within about 0.16 from the k-points and how they are summed.", "In meV per magnetic atom, the energy along a less that along c is made of −0.095 from spin–orbit coupling in second variation with smearing, +0.026 from removing the smearing and −0.015 from the dipolar fields between the atoms (without a sample's shape). Half the change in each element's spin–orbit energy is V −0.084, W −0.082, Mn +0.020. That splits what two elements cause together equally between them, and would add up to the first part if second order were exact. Here the shares add up to −0.146, which is far from it, so they are at best a rough guide to which element causes the anisotropy.", "Orbital moments are means over a site's atoms, projected on orthogonalised (Löwdin) atomic orbitals, in second variation, and positive where parallel to the atom's spin.", "The dipolar part is summed over the spin density of the run without spin–orbit coupling. It leaves out each atom's field on itself, taking an atom to be all the points that lie nearest to it. With touching spheres as the atoms, it would be −0.013 meV per magnetic atom, in place of −0.015.", "In its projected form, r²SCAN sees the spin density only along the direction that is being tested, so a tilt of the spins away from that direction has no exchange field.", "By the DFT code's own check, second variation's spin–orbit part may be off even in sign, through terms of higher order in the coupling or too coarse a k-mesh.", "The finest k-mesh has 11,664 points. The directions' energies are summed on it by tetrahedra, which have no smearing but converge more slowly with the k-mesh. The density, the spin and orbital moments and the elements' shares have a Gaussian smearing of 0.1 eV. The PAW data and the cutoff, of 528 eV, are the defaults of the DFT code."]}, "run_times": {"this_property": ["r²SCAN single point (8 atoms, 432 k-points, spin-polarised): 16 s on 4 vCPUs (Intel Xeon).", "NumPy and SciPy, dipolar sum over the spin density: 3 s on 4 vCPUs (Intel Xeon).", "r²SCAN single point with force-theorem magnetic anisotropy, continued from the converged state, 2 runs (8 atoms, 432 k-points, spin-polarised): 2.4 min (3,456-point k-mesh for the non-self-consistent bands) and 5.1 min (11,664-point k-mesh for the non-self-consistent bands) on 4 vCPUs (Intel Xeon).", "Together these used 31 vCPU-minutes."]}}